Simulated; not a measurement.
{"formula": "Bi2S6O21", "space_group": "P-1", "property": "point defect", "of": {"defect": "Mg on Bi's site", "site": ["Bi", "2i", 0.0821, 0.0927, 0.2639]}, "method": {"name": "r²SCAN supercell at one k-point, searched from several starting structures in PBEsol, corrected for its size, and set against HSE06's band edges", "program": "VASP 6.6.1, with our DFT code for the band edges and the permittivity, and pydefect 0.10.1 for the correction", "known_error": "Twenty-four acceptors' levels were 0.26 eV from measured ones on average, and mostly too deep; formation energies were 0.5 eV off for Schottky and Frenkel pairs, nearly all in halides, and a like calculation of neutral oxygen vacancies was 0.8 eV off."}, "notes": ["The band edges are HSE06's, by our DFT code, 6.0 eV apart. Aligned by the mean electrostatic potential, HSE06's valence-band top lies 0.78 eV below r²SCAN's, and its conduction-band bottom 0.32 eV above r²SCAN's, whose gap is 4.86 eV with the supercell's settings. These values leave out spin–orbit coupling, which narrows the ground state's gap by 1.14 eV. Unless it is said below, a deep level stays put while those edges move, so its depth changes by that edge's shift.", "Only the nearest neighbours are listed, so longer bonds may be left out. An element's sites are numbered in the order in which the structure lists them.", "The remaining notes are on the crystal's structure and ground state.", "With spin–orbit coupling a gap in r²SCAN is usually too narrow, so it needn't be nearer the real one than the gap without."], "caution": "Some of these results are doubtful; see the notes after them.", "values": {"stable_charges": null, "transition_levels": null, "formation_energy_with_fermi_level_at_valence_band_top_eV": null, "formation_energy_with_fermi_level_in_mid_gap_eV": null}, "structure": {"cell": {"a": 6.623, "b": 10.239, "c": 11.66, "alpha": 90.78, "beta": 96.42, "gamma": 94.46}, "sites": [["Bi", "2i", 0.0821, 0.0927, 0.2639], ["Bi", "2i", 0.3326, 0.4138, 0.7196], ["S", "2i", 0.0812, 0.8112, 0.4512], ["S", "2i", 0.1413, 0.445, 0.2375], ["S", "2i", 0.172, 0.1672, 0.9297], ["S", "2i", 0.2023, 0.6686, 0.9063], ["S", "2i", 0.4268, 0.0694, 0.7733], ["S", "2i", 0.4586, 0.7022, 0.5398], ["O", "2i", 0.0028, 0.9106, 0.1304], ["O", "2i", 0.0054, 0.5087, 0.6904], ["O", "2i", 0.0236, 0.422, 0.1108], ["O", "2i", 0.0314, 0.8035, 0.569], ["O", "2i", 0.0747, 0.2476, 0.6344], ["O", "2i", 0.16, 0.9409, 0.42], ["O", "2i", 0.1761, 0.7761, 0.8259], ["O", "2i", 0.1834, 0.1666, 0.0529], ["O", "2i", 0.206, 0.2969, 0.8826], ["O", "2i", 0.2148, 0.3203, 0.2734], ["O", "2i", 0.2256, 0.703, 0.0254], ["O", "2i", 0.2433, 0.0081, 0.707], ["O", "2i", 0.2609, 0.7162, 0.442], ["O", "2i", 0.306, 0.5423, 0.2217], ["O", "2i", 0.3455, 0.5789, 0.8708], ["O", "2i", 0.3702, 0.0881, 0.9049], ["O", "2i", 0.3736, 0.6258, 0.6294], ["O", "2i", 0.4087, 0.0141, 0.2096], ["O", "2i", 0.4178, 0.3733, 0.5282], ["O", "2i", 0.4577, 0.1683, 0.426], ["O", "2i", 0.4846, 0.1992, 0.7338]], "relaxed_in": "r²SCAN", "starting_structure": "a calculated one from the Materials Project"}, "ground_state": {"method": "r²SCAN", "program": "our DFT code", "energy_above_hull_meV_per_atom": 0, "magnetic_order": "none"}, "notes_on_the_results": {"notes": ["Charges from +1 to −1 were calculated, in a supercell of 116 atoms whose images lie 11.8 Å apart. There, at one mean-value k-point, away from Γ, VASP relaxed 70 defect structures with PBEsol, and then, with r²SCAN, the best at each charge that the defect held. A relaxation stops, often at its first step in the second functional, once it is predicted to gain under 4 meV more in the first or 8 meV in the second, and that gain is counted. One that runs out of steps may have up to 50 meV left. The size correction (after Kumagai and Oba) uses a static permittivity of 9.9 to 17.2 by axis. Each of two sites of Bi had its own search through the charges. The numbers here are for the site Bi1, on which the defect costs least in PBEsol at a charge of −1.", "The defect's levels aren't settled, since at a charge of 0 a run didn't finish or didn't settle.", "The study goes on without counting those runs of the defect, so none of the numbers below is settled. As the Fermi level rises through the gap, the defect's charge goes from 0 to −1. (0/−1) lies 1.83 eV above the valence-band top and 4.13 eV below the conduction-band bottom: its hole traps itself on and around one O (one with 1 S neighbour). That comes from the closed shell's own orbital, counted from the band edge, which avoids the self-interaction that spreads such a carrier. This level moves with that edge, so HSE06's shift is no part of its depth. A missing state could only deepen the acceptor level.", "At a charge of −1, it has 6 O at 2.09 to 2.27 Å, where Bi had 8 O at 2.38 to 2.72 Å (of which 2 O are now 3.00 to 3.21 Å away), and lies 0.6 Å off the site. At a charge of 0 the defect has the trapped hole. 57% of its orbital is on one O, with 41% in all on two more O nearby. The first O's bond to S, of 1.41 Å, lengthens by 0.06 Å. At another O, the angle between its two bonds closes from 136° to 127°.", "Formation energy, not settled: 0.52 eV with the Fermi level in mid-gap (1.67 eV at the valence-band top and −2.46 eV at the conduction-band bottom), under the conditions of growth that favour the defect most, with chemical potentials, counted from the elements at 0 K, of −7.89 eV for Mg and −4.67 eV for Bi, in equilibrium with O₂ gas at 1000 K and 1 bar, solid SO₃ from the Materials Project and solid MgS₂O₇ from the Materials Project. Where the energy is below zero, the defect would form until it had moved the Fermi level.", "At a charge of 0 the defect can capture an electron from the conduction-band bottom, which frees 4.13 eV. Its luminescence isn't settled, since its levels aren't, so these numbers are only for information. The atoms then move, by 5.2 amu^½ Å in mass-weighted distance, and give 1.47 eV to phonons, so the emission peaks at 2.65 eV. Of that relaxation, 0.43 eV is the correction for the cell's size, mostly for the ions' polarisation beyond it. The motion and its forces are only those within the cell. By the forces that set off that motion, the phonons' mean energy is 78 meV, and so the Huang–Rhys factor is 19. That makes the band 0.80 eV wide at half its height in the cold, and 0.84 eV at 300 K. The two states' parabolas cross 1.2 eV up, which is the classical barrier to capture without light. Any error in HSE06's gap passes into these energies.", "At a charge of +1 and 0 at least one starting structure didn't settle, or rearranged the whole cell, and is left out.", "The levels on the other site are only for information, and are from r²SCAN's energies, counted from HSE06's valence-band top. On Bi2 it costs 0.01 eV more in mid-gap, and has (0/−1) at 1.93 eV.", "The remaining notes are on the crystal's structure and ground state.", "The ground state's band edges weren't searched for again with spin–orbit coupling, so its gap with that may be too wide.", "Without spin–orbit coupling, a wide gap in r²SCAN of an oxide of Bi is typically within about 10% of the measured edge of absorption."]}, "run_times": {"this_property": ["Our DFT code, r²SCAN single point, 2 runs (58 atoms): 15 s (16 k-points) and 37 s (60 k-points) on 16 vCPUs (AMD EPYC).", "Our DFT code, HSE06 single point with band energies (58 atoms, 8 k-points, bands at 4 k-points): 5.1 min on 32 vCPUs (AMD EPYC).", "Our DFT code, r²SCAN single point with band energies (58 atoms, 30 k-points, bands at 4 k-points): 27 s on 16 vCPUs (AMD EPYC).", "Our DFT code, r²SCAN DFPT Γ-point phonons, permittivity and Born charges with their ground state (58 atoms, 16 k-points, further k-points of its own for the field's response): 5.3 min on 16 vCPUs (AMD EPYC).", "pydefect, finite-size charge corrections, 82 runs: 2 to 5 s each on 4 vCPUs, summing to 3.6 min.", "Its runs, timed or not, include those on the perfect crystal, and any on an element, but not those behind its hull of competing phases."]}}